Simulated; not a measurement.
{"formula": "Cu2CdSnSe2S2", "space_group": "C2", "property": "piezoelectric response", "method": {"name": "r²SCAN, from the Berry phases and stresses of strained cells, the Born charges and the vibrations at Γ, at 0 K", "program": "dft", "known_error": "In our tests of r²SCAN on three crystals like wurtzite, d₃₃ was 2 to 20% from the measured one, and a soft crystal's coefficients, or those whose electrons' and atoms' parts largely cancel, can be much further off."}, "notes": ["The coefficients are the independent ones of one domain, in Voigt's notation, with x along a and y in the plane of a and b. e is for a held strain, and d for a free crystal.", "The values leave out spin–orbit coupling.", "The remaining notes are on the crystal's structure and ground state.", "r²SCAN puts Cu's and Ag's filled d levels too high, so such a compound's gap is typically 0.6 to 1.1 eV too narrow, and can close."], "caution": "Some of these results are doubtful; see the notes after them.", "structure": {"cell": {"a": 12.514, "b": 5.706, "c": 5.722, "beta": 116.73}, "sites": [["Cu", "4c", 0.2497, 0, 0.7203], ["Cd", "2a", 0, 0.992, 0], ["Sn", "2b", 0, 0.5105, 0.5], ["Se", "4c", 0.143, 0.2598, 0.8858], ["S", "4c", 0.1374, 0.7453, 0.3945]], "relaxed_in": "r²SCAN", "starting_structure": "a calculated one from the Open Quantum Materials Database"}, "values": {"largest_longitudinal_e_C_per_m2": null, "largest_longitudinal_d_pC_per_N": null, "largest_shear_d_pC_per_N": null, "size_of_hydrostatic_d_pC_per_N": null, "largest_longitudinal_g_mV_m_per_N": null, "largest_thickness_coupling_k2_percent": null, "largest_shear_thickness_coupling_k2_percent": null, "largest_clamped_film_e31f_C_per_m2": null, "largest_harvesting_figure_GPa": null, "e_C_per_m2": null, "d_pC_per_N": null}, "ground_state": {"method": "r²SCAN", "program": "dft", "energy_above_hull_meV_per_atom": 16, "magnetic_order": "none"}, "notes_on_the_results": {"notes": ["The numbers that follow are only as calculated, and are too unsure to count as results. In r²SCAN the least direct gap is only 0.12 eV, under our limit of 0.3 eV, below which the response to a field may not be converged.", "Piezoelectric stress coefficients, with x along a and y in the plane of a and b: e₁₄ = −0.04, e₁₆ = 0.12, e₂₁ = 0.17, e₂₂ = 0.03, e₂₃ = −0.15, e₂₅ = −0.09, e₃₄ = −0.13 and e₃₆ = −0.13 C/m². Strain coefficients, for a free crystal, as calculated but too unsure to count: d₁₄ = −1.0, d₁₆ = 3.6, d₂₁ = 2.6, d₂₂ = 0.5, d₂₃ = −2.9, d₂₅ = −2.0, d₃₄ = −4.0 and d₃₆ = −4.1 pC/N.", "Elastic constants, with the atoms free and no field: C₁₁ = 95.3, C₁₂ = 56.5, C₁₃ = 44.4, C₂₂ = 85.2, C₂₃ = 57.4, C₃₃ = 96.1, C₄₄ = 34.4, C₅₅ = 20.7, C₆₆ = 33.7, C₁₅ = −8.7, C₂₅ = −0.3, C₃₅ = 7.8 and C₄₆ = −1.3 GPa.", "The longitudinal e is largest in size along (x, y, z) = (−0.77, 0.59, 0.22), at +0.19 C/m². Of that, −0.75 comes from the electrons with the atoms held, and +0.94 from the atoms' shifts.", "A plate's most nearly longitudinal thickness vibration has a coupling k² of up to 0.2%, with the plate's normal along (x, y, z) = (−0.77, 0.59, 0.22). Along it, the static permittivity with the cell held is 15.4, and the stiffness against stretching is 111 GPa. A shear thickness vibration's k² is up to 0.8%, with the normal along (x, y, z) = (−0.35, 0.70, 0.62). Its motion is along (x, y, z) = (0.88, 0.03, 0.47), with an e of 0.19 C/m² in size and a stiffness at zero field of 32.2 GPa. The static permittivity along that normal is 15.3.", "In a film that its substrate holds in the plane, the transverse coefficient e₃₁,f, which is the charge on its faces for a stretch in the plane, is up to 0.21 C/m² in size, with the film's normal along (x, y, z) = (0.24, 0.56, 0.80). With that normal, e₃₁,f is +0.21 C/m² for a stretch along (x, y, z) = (0.79, −0.59, 0.17), against +0.15 for one across that. Of the +0.21, −0.69 comes from the electrons with the atoms held, and +0.90 from the atoms' shifts. The harvesting figure e₃₁,f²/ε is up to 0.3 GPa, with the normal along (x, y, z) = (0.24, 0.56, 0.80), where the film's relative permittivity is 15.7.", "In size, the largest longitudinal d is 2.9 pC/N, along (x, y, z) = (0.20, 0.56, 0.80). The largest voltage coefficient g of a plate with electrodes on its faces, which is d over the free crystal's permittivity, both along its normal, is 21.1 mV m/N, along (x, y, z) = (0.20, 0.56, 0.80). The largest shear coefficient of any cut is 6.2 pC/N in size, with the field along c, which is (x, y, z) = (−0.45, 0.00, 0.89), and the shear in the plane normal to the field. The hydrostatic coefficient, which is the polarisation that an equal pressure on all sides gives, is 0.2 pC/N in size. For a field along the polar axis, in whichever sense gives the larger result, the least of the three principal strain coefficients is −2.8 pC/N.", "The electrons' and the atoms' parts largely cancel, so e and the figures that follow from it are rough."]}, "run_times": {"this_property": ["r²SCAN DFPT Γ-point phonons, permittivity and Born charges with their ground state (8 atoms, 200 k-points, 10×10×10 k-mesh for the density and further k-points of its own for the field's response): 3.1 min on 16 vCPUs (AMD EPYC).", "r²SCAN single point with Berry-phase polarisation, 9 runs (8 atoms, 8×8×8 k-mesh): 55 s to 1.7 min each on 16 vCPUs (AMD EPYC), summing to 11 min.", "Together these used 3.8 vCPU-hours."]}}